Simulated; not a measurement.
{"formula": "CsMnBr2Cl", "space_group": "P4/mmm", "property": "electric field gradients and quadrupole couplings", "method": {"name": "r²SCAN+U+rVV10 (U = 1.7 eV on Mn)", "program": "dft", "known_error": "In our tests on 74 crystals, none a known magnet or with a U, 83 quadrupole couplings lay typically 10% from the measured ones, but small ones can be far off, and in four salts with nearly degenerate d orbitals Fe's Mössbauer splittings were mostly 1.6 to 3 times too large."}, "notes": ["The gradients are for atoms at rest. Vzz is the tensor's principal value of largest size. A coupling is the size of eQVzz/h, for the isotope's tabulated quadrupole moment Q (Stone, IAEA, INDC(NDS)-0833, 2021).", "The gradients are those of the magnetic state, whose order, uneven filling of the orbitals or slight distortion can give a site a gradient or an asymmetry that the structure's symmetry forbids. Where it makes a site's atoms differ, the largest is given. An NQR line leaves out the hyperfine field of that order, which would split it.", "The remaining notes are on the crystal's structure and ground state.", "In our tests on five chlorides and bromides, the gap in r²SCAN with a U was up to 1.5 eV too narrow.", "r²SCAN+U+rVV10 can choose the wrong magnetic order, or give one to a crystal that really has none."], "structure": {"cell": {"a": 5.397, "c": 5.072}, "sites": [["Cs", "1a", 0, 0, 0], ["Mn", "1d", 0.5, 0.5, 0.5], ["Br", "2e", 0, 0.5, 0.5], ["Cl", "1c", 0.5, 0.5, 0]], "relaxed_in": "r²SCAN+U+rVV10 (U = 1.7 eV on Mn)", "starting_structure": "a calculated one from the Alexandria database"}, "values": {"sites": {"Cs": {"Vzz_1e21_V_per_m2": -0.74, "asymmetry": 0.0, "isotope": "133Cs", "quadrupole_coupling_size_MHz": 0.061, "highest_NQR_line_MHz": 0.013}, "Mn": {"Vzz_1e21_V_per_m2": -1.18, "asymmetry": 0.0, "isotope": "55Mn", "quadrupole_coupling_size_MHz": 9.41, "highest_NQR_line_MHz": 2.82}, "Br": {"Vzz_1e21_V_per_m2": 22.1, "asymmetry": 0.07, "isotope": "79Br", "quadrupole_coupling_size_MHz": 165, "highest_NQR_line_MHz": 82.4}, "Cl": {"Vzz_1e21_V_per_m2": 11.3, "asymmetry": 0.0, "Vzz_axis": "along c (towards a neighbouring Mn)", "isotope": "35Cl", "quadrupole_coupling_size_MHz": 22.2, "highest_NQR_line_MHz": 11.1}}}, "ground_state": {"method": "r²SCAN+U+rVV10", "program": "dft", "energy_above_hull_meV_per_atom": 23, "magnetic_order": "antiferromagnetic"}, "notes_on_the_results": {"notes": ["By Löwdin's projections, Cl's p orbital along the axis of Vzz holds 1.80 electrons, and the two across it 1.90 each on average. These counts move charge from anions to cations, so they compare only between sites with like neighbours, and to about 0.03 electron. In our tests an imbalance of under 0.2 electron followed the gradient poorly."]}, "run_times": {"this_property": ["r²SCAN+U+rVV10 single point with electric field gradients (10 atoms, 5×5×5 k-mesh, spin-polarised): 32 s on 4 vCPUs (Intel Xeon).", "r²SCAN+U+rVV10 single point (10 atoms, 5×5×5 k-mesh, spin-polarised): 37 s on 4 vCPUs (Intel Xeon).", "Together these used 4.6 vCPU-minutes."]}}